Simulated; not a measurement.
{"formula": "LiEu4(CN2)3I3", "space_group": "P6_3/mmc", "property": "relaxed structure and formation energy", "method": {"name": "r²SCAN", "program": "dft", "known_error": "On compounds other than oxides and halides in our tests, it missed measured formation enthalpies by 0.06 eV per atom and volumes by 1.6% on average. Its competing phases and elements may have used any of our builds. Put on one zero, their energies agreed within 0.13 meV per atom in nine of ten, but about one magnetic run in fifty ended in another state."}, "notes": ["A learned potential took the relaxation's first steps, and DFT finished it. No distortion of lower symmetry was looked for, except any that an order of spins or orbitals brings, so the crystal may be unstable against one.", "The values with spin–orbit coupling rest on a further run, with no atom moved and the spins started along c. All the others leave it out.", "The hull is built from a list of measured and predicted phases of these elements, in the same method. Most of those were relaxed by a learned potential and then loosely by DFT, which in a few left the potential's cell as it was.", "A label such as Eu1 counts that element's sites, in the structure's order.", "Our list of phases has no other structure of this formula, so none was compared.", "r²SCAN can make the volume of a compound of divalent Eu 5% too small.", "Its band edges weren't searched for again with spin–orbit coupling, so its gap with that may be too wide. Its two gaps alone don't show whether spin–orbit coupling has inverted the bands.", "With spin–orbit coupling a gap in r²SCAN is usually too narrow, unless the bands are inverted, so it needn't be nearer the real one than the gap without.", "r²SCAN can choose the wrong magnetic order, or give one to a crystal that really has none."], "values": {"formation_energy_eV_per_atom": -1.179, "energy_above_hull_meV_per_atom": 0, "cohesive_energy_eV_per_atom": 5.04, "band_gap_eV": 0.47, "gap_is_direct": true, "least_direct_gap_eV": 0.47, "density_g_per_cm3": 5.52, "volume_Å3_per_atom": 19.73, "magnetic_order": "ferromagnetic", "kind_of_order_is_decided_in_this_method": true, "net_moment_μB_per_formula_unit": 28.0, "formation_energy_with_spin_orbit_eV_per_atom": -1.171, "band_gap_with_spin_orbit_eV": 0.27, "dimensions_of_bonding": 3, "is_polar": false, "nearest_neighbours_Å": {"C–N": 1.23, "Eu–N": 2.57, "Li–I": 2.96}, "neighbours": {"Li": "6 I at 2.96 Å [LiI₆ octahedron]", "Eu1": "6 N at 2.63 Å [EuN₆ trigonal prism]", "Eu2": "4 N at 2.57 Å and 4 I (2 at 3.45 and 2 at 3.71 Å)", "C": "2 N at 1.23 Å (180° apart)", "N": "1 C at 1.23 Å and 3 Eu (2 at 2.57 and 1 at 2.63 Å)", "I": "2 Li at 2.96 Å (70° apart) and 5 Eu (2 at 3.45, 2 at 3.71 and 1 at 3.75 Å)"}, "shortest_distances_of_other_pairs_Å": {"Eu–C": 3.24, "Li–Li": 3.38, "Eu–Eu": 3.86}, "lowest_mixture_of_other_formulas": [{"formula": "LiEu2(CN2)I3", "space_group": "Fd-3m", "share_of_atoms": 0.529, "formation_energy_eV_per_atom": -1.383, "structure_is_from": "the Materials Project"}, {"formula": "EuCN2", "space_group": "R-3m", "share_of_atoms": 0.471, "formation_energy_eV_per_atom": -0.935, "structure_is_by_analogy": true}], "energy_above_that_mixture_meV_per_atom": -7}, "measured": ["Measured at an unlisted temperature: a = 10.657 Å and c = 6.823 Å (Liao et al., Inorganic Chemistry, 2004; COD 4311611). The relaxed volume is the same. In the measured cell, the relaxed fractional coordinates put every atom within 0.09 Å of its measured place.", "Measured: volume 19.74 Å³/atom (293 K, diffraction)."], "structure": {"cell": {"a": 10.698, "c": 6.769}, "sites": [["Li", "2a", 0, 0, 0], ["Eu", "2c", "1/3", "2/3", 0.25], ["Eu", "6h", 0.7868, 0.5736, 0.25], ["C", "6g", 0.5, 0, 0], ["N", "12k", 0.4342, 0.8684, 0.5241], ["I", "6h", 0.1309, 0.2618, 0.25]], "relaxed_in": "r²SCAN", "before_relaxation": {"source": "a measured one from the Crystallography Open Database", "space_group": "P6_3/mmc", "cell": {"a": 10.657, "c": 6.823}, "sites": [["Li", "2a", 0, 0, 0], ["Eu", "2c", "1/3", "2/3", 0.25], ["Eu", "6h", 0.7914, 0.5828, 0.25], ["C", "6g", 0.5, 0, 0], ["N", "12k", 0.435, 0.87, 0.5266], ["I", "6h", 0.1331, 0.2662, 0.25]]}}, "notes_on_the_results": {"notes": ["Through its 6 I, Li shares faces with 2 Li and 6 Eu, and corners with 6 Eu. Through its 6 N, Eu1 shares edges with 6 Eu. Through its 4 N and 4 I, Eu2 shares faces with 2 Li, edges with 8 Eu, and corners with 2 Li and 4 Eu. That count leaves out C.", "The formation energy is relative to bcc Li, distorted bcc Eu (antiferromagnetic in r²SCAN), graphite, N₂ molecules and solid I₂.", "The relaxed crystal is itself among the listed phases, one from the Materials Project, and the Materials Project or the COD lists a sample in its space group.", "The band gap is direct, at Γ. Both edges of the gap belong to the majority spin. r²SCAN puts europium's filled 4f states too high, so the real gap may be much wider than r²SCAN's."]}, "run_times": {"relaxation_and_ground_state": ["The learned potential PET-OMat, first guess at the structure, which DFT may not use (34 atoms): 12 s on 4 vCPUs (Intel Xeon).", "r²SCAN single point, 36 runs (spin-polarised): from 14 s (34 atoms, 45 k-points, light settings) to 59 s (68 atoms, 40 k-points, light settings) on 16 vCPUs (AMD EPYC), summing to 19 min.", "r²SCAN relaxation (34 atoms, 45 k-points, spin-polarised, 5 steps): 43 s on 16 vCPUs (AMD EPYC).", "r²SCAN single point with band energies, 3 runs (34 atoms, spin-polarised): from 36 s (36 k-points, bands at 9 k-points) to 73 s (96 k-points, bands at 45 k-points) on 16 vCPUs (AMD EPYC), summing to 2.5 min.", "r²SCAN+SOC single point with band energies (34 atoms, 36 k-points, bands at 9 k-points): 87 s on 16 vCPUs (AMD EPYC).", "Together these used 6.3 vCPU-hours."]}}